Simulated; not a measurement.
{"title": "The residual resistivity of NiSi (MnP type) with Ni on sites of Si, 3.1 for each 100 of all its sites, which is 6% of its Si sites", "composition, at.%": {"Ni": 53.1, "Si": 46.9}, "the perfect crystal": "NiSi (MnP type), Pnma (62)", "series": ["The residual resistivity of NiSi (MnP type) with Ni on sites of Si", "The residual resistivity of NiSi (MnP type) with defects, about 3 for each 100 of all the crystal's sites", "The residual resistivity of silicides with the other element on sites of Si, about 3 for each 100 of all the crystal's sites"], "method": "The Kubo–Greenwood formula, summed by our own script on the levels and velocities of plane-wave PAW DFT in VASP 6.6.1, in r²SCAN, PBEsol and LDA, all on structures that PBEsol relaxed at 400 eV on 2×2×2 k-points. Each method has one self-consistent run on each cell, on 8 other inequivalent k-points, at 400 eV, with a Gaussian smearing of 0.1 eV and the PBE PAW datasets Si and Ni. These cells have no spin, since PBEsol, begun with parallel moments, had kept none over 0.15 μB by the end of its relaxation, though its iterations can lose weak ones. A periodic cell conducts perfectly by itself, so each one's conductivity, as a mean over directions, was summed with an added scattering rate η of 0.1 to 0.5 eV (a Lorentzian's half width), and fitted to 1/(ρ + aη) + cη. The result is the cells' mean ρ, and the extrapolation is our own. The atoms are at rest, so it leaves out phonons, as well as grain boundaries, surfaces, spin–orbit coupling and localisation beyond the cell.", "structures found by": "Three supercells of different shapes each had 96 Ni and 96 Si sites. In each, 6 random Si atoms were replaced by Ni. Each cell was shaken and relaxed on the learned potential PET-MAD, and PBEsol then relaxed its atoms and its cell. The disorder is frozen in, and wasn't annealed. We didn't calculate whether the crystal would hold so much, or would hold it in this form, so a real film may instead have other defects, clusters or a second phase.", "our tests": "We compared about 680 of our results with about 3 defects for each 100 sites, in PBEsol, with the dilute limit by another method and program, which they needn't match exactly. In hosts with ample carriers, about 530 defects with no spin gave a median of 0.99 times that limit, with four fifths between 0.78 and 1.22 times, and all between 0.3 and 2.5. Another 70 weak scatterers, whose limit is under 5 µΩ·cm, gave 0.8 to 2.3 times, and 34 that were run with spin 0.2 to 1.9. In semimetals and other hosts with few carriers, 46 gave 0.1 to 3.3 times. That leaves out the cases that we call unresolved and ten whose guests lay in another place, and no larger amount was compared. The functionals share these errors, so their spread is no bound on them.", "lab check": "This method narrowly passed its lab check on crystals. r²SCAN (or PBEsol, for three with moments) was off by a factor of 1.32 on average, where our limit for passing is 1.35, against the measured residual resistivities of 21 crystals with 2 to 26% of vacancies or solutes. It gave 0.6 to 1.3 times the measured value, but 3.5 times for one nitride whose perfect crystal is unstable. It put in the right order all ten pairs that differ only in amount, and whose measured values differ by over 20%. None had interstitials or exchanged atoms, and none was of NiAl, TiN, Ru, Mo, Rh or Ir.", "doubts": ["Some of these results are doubtful; see the notes after them."], "results": {"r²SCAN": {"the residual resistivity, in µΩ·cm": 33.6, "the same from each cell alone, µΩ·cm": [34.7, 39.2, 26.9], "the same from η of 0.2 to 0.6 eV, µΩ·cm": 37.7, "the same for the perfect crystal, which should give zero, µΩ·cm": 0.9, "states at the Fermi level, per eV and atom": 0.29, "the perfect crystal's states there": 0.26}, "PBEsol": {"the residual resistivity, in µΩ·cm": 32.4, "the same from each cell alone, µΩ·cm": [33.5, 37.8, 26.0], "the same from η of 0.2 to 0.6 eV, µΩ·cm": 36.7, "the same for the perfect crystal, which should give zero, µΩ·cm": 1.0, "states at the Fermi level, per eV and atom": 0.31, "the perfect crystal's states there": 0.27}, "LDA": {"the residual resistivity, in µΩ·cm": 32.4, "the same from each cell alone, µΩ·cm": [33.6, 37.4, 26.1], "the same from η of 0.2 to 0.6 eV, µΩ·cm": 36.5, "the same for the perfect crystal, which should give zero, µΩ·cm": 0.9, "states at the Fermi level, per eV and atom": 0.31, "the perfect crystal's states there": 0.27}}, "the methods' range, as % of their mean": 4, "the resistivity over the number of defects for each 100 of all the sites, µΩ·cm": {"r²SCAN": 11, "PBEsol": 10, "LDA": 10}, "each element's rough share of the states at the Fermi level within the atoms' spheres, in r²SCAN, %": {"Ni": 85, "Si": 15}, "the relaxed cells, in PBEsol": {"density, g/cm³": 6.27, "the perfect crystal's density, g/cm³": 6.09, "swelling over the perfect crystal with as many sites, % by volume (unsure by 0.5 points or more)": -0.8, "the largest principal strain of any cell against the perfect crystal, at equal volumes, % (unsure by up to 2 points)": 6.2, "rms move of the atoms from their sites, Å": 0.13, "shortest and typical distance from an atom of the first element to the nearest of the second, Å": {"Si–Si": [2.53, 2.6], "Si–Ni": [2.16, 2.26], "Ni–Ni": [2.32, 2.59]}}, "the first cell": {"vectors, Å": [[-0.022, 6.314, -11.359], [-10.486, -6.31, -5.698], [-10.468, 6.314, 5.659]], "atoms, Å": [["Si", -14.78, 0.83, -5.28], ["Si", -14.08, 2.4, -2.41], ["Si", -11.36, 2.36, -0.52], ["Si", -12.15, 0.83, -3.28], ["Si", -14.75, 0.86, 0.44], ["Si", -14.07, 8.66, -8.23], ["Si", -11.43, 8.66, -6.16], ["Si", -12.1, 7.1, -9.0], ["Si", -14.83, 3.97, -10.92], ["Si", -13.99, 5.52, -8.14], ["Si", -11.43, 5.52, -6.11], ["Si", -12.12, 3.94, -8.95], ["Si", -14.78, 3.98, -5.26], ["Si", -14.05, 5.5, -2.41], ["Si", -11.43, 5.57, -0.46], ["Si", -12.14, 3.93, -3.27], ["Si", -3.6, -0.79, -2.48], ["Si", -11.44, 11.82, -6.2], ["Si", -12.15, 3.95, 2.28], ["Si", -14.76, 7.11, -5.31], ["Si", -3.6, 2.37, -8.11], ["Si", -11.42, 8.71, -0.44], ["Si", -12.13, 7.1, -3.28], ["Si", -9.55, -2.32, -5.27], ["Si", -8.8, -0.77, -2.4], ["Si", -6.2, 5.44, -11.73], ["Si", -6.85, -2.39, -3.34], ["Si", -9.55, 0.83, -10.92], ["Si", -6.26, 2.35, -6.2], ["Si", -6.99, 0.91, -8.87], ["Si", -9.5, 0.82, -5.35], ["Si", -6.24, 2.38, -0.38], ["Si", -7.07, 0.94, -3.14], ["Si", -9.47, 0.75, 0.4], ["Si", -8.71, 8.52, -8.22], ["Si", -6.22, 8.65, -6.12], ["Si", -9.57, 3.82, -11.0], ["Si", -8.71, 5.59, -8.23], ["Si", -6.16, 5.57, -6.08], ["Si", -7.03, 3.81, -8.86], ["Si", -9.5, 3.93, -5.3], ["Si", -8.81, 5.52, -2.43], ["Si", -6.15, 5.58, -0.4], ["Si", -7.01, 3.83, -3.2], ["Si", -9.54, 4.02, 0.35], ["Si", -8.78, 5.54, 3.33], ["Si", -16.73, 5.54, -11.69], ["Si", -6.91, 3.9, 2.39], ["Si", -9.53, 7.07, -5.26], ["Si", -8.67, 8.84, -2.49], ["Si", -16.72, 2.45, -6.18], ["Si", -6.92, 7.16, -3.28], ["Si", -9.52, 7.13, 0.41], ["Si", -19.29, 2.44, -2.43], ["Si", -16.57, 2.5, -0.33], ["Si", -17.39, 0.83, -3.25], ["Si", -9.57, 10.18, -5.35], ["Si", -19.21, 5.49, -8.31], ["Si", -16.69, 5.54, -6.11], ["Si", -4.3, 0.75, -5.26], ["Si", -3.61, 2.35, -2.39], ["Si", -11.46, -3.94, -6.12], ["Si", -1.67, 0.8, -3.23], ["Si", -4.37, 0.74, 0.55], ["Si", -14.09, 2.37, -13.78], ["Si", -11.47, 2.34, -11.83], ["Si", -12.15, 0.77, -14.66], ["Si", -4.28, 3.9, -11.0], ["Si", -3.6, 5.51, -8.12], ["Si", -11.47, -0.79, -11.8], ["Si", -1.67, 3.93, -8.94], ["Si", -4.33, 3.9, -5.24], ["Si", -14.09, -0.78, -8.1], ["Si", -11.48, -0.77, -6.1], ["Si", -12.19, -2.36, -8.95], ["Si", -14.78, -2.36, -5.26], ["Si", -14.07, -0.78, -2.41], ["Si", -11.43, 5.49, -11.85], ["Si", -12.15, -2.36, -3.28], ["Si", -14.8, 0.79, -10.95], ["Si", -14.1, 2.43, -8.13], ["Si", -11.38, 2.41, -6.2], ["Si", -12.22, 0.81, -8.97], ["Si", -9.54, -5.46, -5.3], ["Si", -8.69, 2.21, -13.9], ["Si", -6.23, 2.28, -11.92], ["Si", -9.56, -2.33, -10.91], ["Si", -8.85, -0.68, -8.11], ["Si", -6.05, -0.94, -5.96], ["Si", -17.4, 3.98, -3.32], ["Ni", -15.69, 0.81, -1.75], ["Ni", -13.13, 2.4, -4.65], ["Ni", -10.53, 2.37, -3.98], ["Ni", -13.07, 0.8, -1.1], ["Ni", -15.63, 7.01, -7.46], ["Ni", -13.03, 2.31, 1.0], ["Ni", -10.48, 2.37, 1.71], ["Ni", -13.04, 7.11, -6.8], ["Ni", -15.65, 4.02, -7.44], ["Ni", -13.1, 5.51, -10.33], ["Ni", -10.51, 5.47, -9.65], ["Ni", -13.06, 3.95, -6.76], ["Ni", -15.71, 3.95, -1.88], ["Ni", -13.14, 5.53, -4.62], ["Ni", -10.51, 5.5, -3.93], ["Ni", -13.04, 3.94, -1.08], ["Ni", -5.22, 3.94, -13.17], ["Ni", -13.08, 5.62, 1.04], ["Ni", -10.47, 5.56, 1.77], ["Ni", -13.07, 10.23, -6.84], ["Ni", -14.89, 3.96, 0.52], ["Ni", -5.19, 0.75, -7.44], ["Ni", -13.13, 8.67, -4.65], ["Ni", -10.51, 8.68, -3.92], ["Ni", -13.06, 7.13, -1.1], ["Ni", -10.42, 3.89, -13.18], ["Ni", -7.92, -0.79, -4.55], ["Ni", -5.43, -0.56, -3.77], ["Ni", -7.84, 3.89, -12.52], ["Ni", -10.55, 0.73, -7.47], ["Ni", -7.86, 2.38, -10.4], ["Ni", -5.29, 2.38, -9.63], ["Ni", -7.65, 0.54, -6.64], ["Ni", -8.68, 2.26, -8.0], ["Ni", -10.45, 0.74, -1.8], ["Ni", -7.89, 2.37, -4.72], ["Ni", -5.3, 2.31, -3.91], ["Ni", -7.71, 0.65, -0.94], ["Ni", -8.68, 2.38, -2.36], ["Ni", -10.43, 7.06, -7.48], ["Ni", -8.01, 2.5, 0.94], ["Ni", -5.24, 2.43, 1.79], ["Ni", -7.84, 7.03, -6.71], ["Ni", -7.04, 7.08, -9.08], ["Ni", -10.4, 4.06, -7.48], ["Ni", -7.99, 5.27, -10.38], ["Ni", -5.31, 5.33, -9.59], ["Ni", -7.77, 4.12, -6.7], ["Ni", -10.45, 4.02, -1.79], ["Ni", -7.88, 5.53, -4.57], ["Ni", -5.32, 5.5, -3.89], ["Ni", -7.74, 4.13, -1.0], ["Ni", -10.45, 10.2, -7.53], ["Ni", -7.88, 5.57, 1.12], ["Ni", -15.77, -0.76, -3.92], ["Ni", -7.85, 10.17, -6.83], ["Ni", -10.4, 7.17, -1.79], ["Ni", -7.95, 8.63, -4.69], ["Ni", -15.78, 2.36, -9.63], ["Ni", -7.82, 7.11, -1.09], ["Ni", -10.43, 7.15, 3.88], ["Ni", -18.38, 2.38, -4.63], ["Ni", -15.76, 2.37, -3.94], ["Ni", -18.26, 0.89, -1.1], ["Ni", -10.42, 10.29, -1.79], ["Ni", -18.64, 5.49, -10.6], ["Ni", -15.64, 5.58, -9.63], ["Ni", -18.36, 4.05, -6.69], ["Ni", -17.5, 4.13, -8.99], ["Ni", -5.22, 0.81, -1.68], ["Ni", -2.67, 2.35, -4.6], ["Ni", -10.54, -3.92, -9.59], ["Ni", -2.64, 0.76, -1.04], ["Ni", -5.2, 7.09, -7.46], ["Ni", -13.15, -3.96, -4.61], ["Ni", -10.52, -3.93, -3.93], ["Ni", -13.09, 0.77, -12.45], ["Ni", -5.22, 3.95, -7.44], ["Ni", -2.65, 5.49, -10.31], ["Ni", -10.58, -0.81, -15.35], ["Ni", -2.61, 3.94, -6.75], ["Ni", -5.22, 3.93, -1.76], ["Ni", -13.19, -0.8, -10.31], ["Ni", -10.57, -0.76, -9.6], ["Ni", -13.09, -2.37, -6.76], ["Ni", -15.73, 3.98, -13.13], ["Ni", -13.16, -0.75, -4.61], ["Ni", -10.52, -0.74, -3.93], ["Ni", -13.11, 3.94, -12.44], ["Ni", -15.7, 0.84, -7.47], ["Ni", -13.17, 2.39, -10.32], ["Ni", -10.57, 2.34, -9.6], ["Ni", -13.1, 0.84, -6.78], ["Ni", -10.45, 0.75, -13.16], ["Ni", -7.96, -3.86, -4.71], ["Ni", -15.88, 2.19, 1.88], ["Ni", -7.91, 0.68, -12.39], ["Ni", -17.57, 6.87, -9.01], ["Ni", -10.48, -2.31, -7.46], ["Ni", -7.92, -0.73, -10.26], ["Ni", -15.77, 5.59, -3.92], ["Ni", -7.83, -2.25, -6.79]]}, "notes_on_the_results": {"doubts": ["A cell changed its shape by 6%, which a film's surroundings might not allow."]}, "run_times": ["relaxations with the learned potential PET-MAD, and not DFT, 4 runs (192 atoms): 35 to 1,203 s each on 4 vCPUs (AMD EPYC).", "PBEsol test for moments, in VASP, 4 runs (192 atoms): 892 to 1,983 s each on 32 vCPUs (AMD EPYC).", "PBEsol relaxation, in VASP, 6 runs (192 atoms): 621 to 5,620 s each on 32 vCPUs (AMD EPYC).", "r²SCAN single point with optical matrix elements, in VASP, 6 runs (192 atoms): 1,381 to 3,954 s each on 32 vCPUs (AMD EPYC, Intel Xeon).", "PBEsol single point with optical matrix elements, in VASP, 6 runs (192 atoms): 1,241 to 2,208 s each on 32 vCPUs (AMD EPYC, Intel Xeon).", "LDA single point with optical matrix elements, in VASP, 6 runs (192 atoms): 884 to 2,778 s each on 32 vCPUs (AMD EPYC, Intel Xeon)."]}